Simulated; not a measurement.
{"formula": "C30H28Cu2N6O12", "space_group": "P-1", "property": "refractive index and optical absorption", "method": {"name": "r²SCAN+rVV10 by independent particles, moved to HSE06's gap, without excitons, local fields, phonons or spin–orbit coupling", "program": "dft", "known_error": "We have no test on magnets, and in our tests on 54 other crystals with direct gaps over 1.2 eV, it missed the refractive index measured below the gap by 3% on average."}, "notes": ["The onsets share the error of HSE06's gap. In our tests on nine magnetic oxides of copper, HSE06's gap was always wider than the measured one, by 1.4 eV on average.", "Coordinates of k are in the reciprocal axes of the conventional cell.", "The remaining notes are on the crystal's structure and ground state.", "r²SCAN binds monovalent Cu in oxides too weakly against divalent Cu and the metal, by about 0.1 eV for each Cu atom in our test against measurement. So it makes Cu₂O unstable against CuO and Cu, though the real one is stable.", "Without a U, the gap in r²SCAN+rVV10 of a compound with moments on an open d shell can be several times too narrow.", "r²SCAN+rVV10 can choose the wrong magnetic order, or give one to a crystal that really has none."], "caution": "Some of these results are doubtful; see the notes after them.", "values": {"refractive_index_at_long_wavelengths": 1.77, "electronic_permittivity": 3.12, "refractive_index_at_589_nm": 1.81, "refractive_index_at_589_nm_by_polarisation": {"at 45° from c": 1.69, "at 52° from a": 1.82, "at 42° from b": 1.9}, "birefringence_at_long_wavelengths": 0.192, "birefringence_at_589_nm": 0.212, "abbe_number": 25, "onset_of_direct_absorption_at_1_per_μm_eV": 3.43, "onset_above_band_gap_eV": 0.04, "onset_of_direct_absorption_at_10_per_μm_eV": 4.11, "direct_absorption_at_589_nm_per_μm": 0, "efficiency_of_an_ideal_solar_cell_0.5_μm_thick_by_direct_absorption_percent": 0.8}, "structure": {"cell": {"a": 6.765, "b": 10.005, "c": 10.983, "alpha": 104.44, "beta": 100.07, "gamma": 98.7}, "sites": [["N", "2i", 0.1326, 0.2196, 0.4625], ["N", "2i", 0.1759, 0.336, 0.8444], ["N", "2i", 0.2602, 0.9018, 0.0218], ["H", "2i", -0.0009, 0.138, 0.8142], ["H", "2i", 0.0274, 0.127, 0.4361], ["H", "2i", 0.1149, 0.5942, 0.3642], ["H", "2i", 0.0634, 0.2932, 0.4306], ["H", "2i", 0.1481, 0.406, 0.2019], ["H", "2i", 0.199, 0.8444, 0.7136], ["H", "2i", 0.2594, 0.7196, 0.3369], ["H", "2i", 0.2635, 0.9793, 0.3953], ["H", "2i", 0.3025, 0.8675, 0.1002], ["H", "2i", 0.3385, 0.5937, 0.1236], ["H", "2i", 0.3429, 0.538, 0.8896], ["H", "2i", 0.3235, 0.0397, 0.9169], ["H", "2i", 0.3908, 0.4186, 0.4152], ["H", "2i", 0.4141, 0.1126, 0.0858], ["Cu", "2i", 0.1825, 0.2823, 0.6582], ["C", "2i", 0.0521, 0.2622, 0.0122], ["C", "2i", 0.068, 0.2387, 0.8849], ["C", "2i", 0.0698, 0.8493, 0.9473], ["C", "2i", 0.1557, 0.3892, 0.1017], ["C", "2i", 0.2447, 0.5737, 0.6556], ["C", "2i", 0.2593, 0.4918, 0.0582], ["C", "2i", 0.2637, 0.4617, 0.9284], ["C", "2i", 0.3081, 0.2011, 0.4111], ["C", "2i", 0.3354, 0.8311, 0.677], ["C", "2i", 0.36, 0.0693, 0.3821], ["C", "2i", 0.3887, 0.6998, 0.6492], ["C", "2i", 0.4019, 0.0864, 0.6859], ["C", "2i", 0.3961, 0.0184, 0.005], ["C", "2i", 0.4318, 0.3161, 0.3934], ["C", "2i", 0.461, 0.9461, 0.6614], ["O", "2i", -0.0011, 0.8865, 0.8531], ["O", "2i", 0.0596, 0.5778, 0.6521], ["O", "2i", 0.152, 0.6965, 0.3813], ["O", "2i", 0.2099, 0.0855, 0.6549], ["O", "2i", 0.3252, 0.4679, 0.6627], ["O", "2i", 0.4616, 0.8037, 0.2674]], "relaxed_in": "r²SCAN+rVV10", "starting_structure": "a measured one from the Crystallography Open Database"}, "ground_state": {"method": "r²SCAN+rVV10", "program": "dft", "energy_above_hull_meV_per_atom": 185, "magnetic_order": "antiferromagnetic"}, "notes_on_the_results": {"notes": ["Every transition is moved up by 1.79 eV, which makes the least direct gap 3.43 eV, as in HSE06. The band gap in HSE06 is 3.39 eV, and without phonons nothing is absorbed between the two.", "The transition across r²SCAN+rVV10's least direct gap, at the zone-boundary point k = (0, 0.5, −0.5), is forbidden or nearly so: its Kane energy 2|p|²/m is under 0.01 eV. The first transition at that point whose mean Kane energy is 1 eV or more lies 2.75 eV higher.", "Some polarisation reaches 1 per μm at 3.43 eV, and each has done so by 4.11 eV. But they don't all reach it at once until 4.76 eV.", "Up to 10 eV, the mean ε₂, smoothed by 0.1 eV, has peaks of 1.2 at 4.2 eV, 3.9 at 6.3 eV and 2.1 at 7.9 eV.", "The shift exceeds the gap that it corrects, so the strength of the absorption near the edge is uncertain. Where that absorption is strong, the index is uncertain too, even at long wavelengths. In a magnet one shift for all transitions is crude, and those within an ion's own shell, which colour many such crystals, are missing. Local fields would lower the index and the absorption most for light polarised perpendicular to its layers. In our tests on four layered semiconductors, that index less the one within the layers was 0.2 to 0.6 too high, so a large birefringence may be half the real one, and a small one many times too small or of the wrong sign."]}, "run_times": {"this_property": ["HSE06 single point with band energies (78 atoms, 12 k-points, bands at 6 k-points, spin-polarised): 93 s on 32 vCPUs (AMD EPYC).", "r²SCAN+rVV10 single point with independent-particle optics (78 atoms, 60 k-points, 30-point k-mesh for the optics, 320 bands, k·p interpolation between the k-points, spin-polarised): 3.6 min on 16 vCPUs (AMD EPYC).", "r²SCAN+rVV10 single point with independent-particle optics (78 atoms, 60 k-points, 1 k-point for the optics, 99 empty bands, spin-polarised): 4.7 min on 16 vCPUs (AMD EPYC).", "Together these used 3.1 vCPU-hours."]}}